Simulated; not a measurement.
{"formula": "HoUSe4", "space_group": "C2/m", "property": "magnetic ground state among collinear orders", "method": {"name": "r²SCAN+rVV10", "program": "our DFT code", "known_error": "On compounds of Ce, Yb and the actinides in our tests, it told rightly whether a magnet has a net moment or is an antiferromagnet in 29 of 41, and gave moments to 30 of 43 that have no magnetic order. Its competing phases and elements may have used any of our builds. Put on one zero, their energies agreed within 0.13 meV per atom in nine of ten, but about one magnetic run in fifty ended in another state."}, "notes": ["The moments are spins alone, and a site's is that within a sphere whose radius is about 0.4 of its atom's shortest bond.", "A label such as Se2 counts that element's sites, in the structure's order.", "The values with spin–orbit coupling rest on a further run, with no atom moved and the spins started along c. All the others leave it out. That run, and the one without it on the same k-points, are VASP's in r²SCAN, since our DFT code can't add it with our PAW files that hold 4f electrons in the core. VASP's hold them there too. A small change in an actinide's spin doesn't show that the coupling matters little.", "Ho is calculated as trivalent, with its 4f electrons held in the core, so their moment and levels are left out. Its PAW file is pslibrary's, regenerated with an added f projector that was set by agreement with VASP.", "A partly filled 5f shell has several states in r²SCAN, and a calculation can end in one that is up to 0.1 eV per atom above the lowest, with another gap and another ranking of the magnetic orders.", "The moments on uranium are the spins alone, without the orbital moment, which opposes the spin and is usually as large or larger. The real moments on uranium, and their order, may be quite different, or they may vanish.", "r²SCAN puts the filled 5f levels of uranium too high and the empty ones too low, so the real gap may be much wider than r²SCAN's.", "With spin–orbit coupling a gap in r²SCAN+rVV10 is usually too narrow, so it needn't be nearer the real one than the gap without.", "The ground state's values with spin–orbit coupling are our DFT code's without it, plus the changes that VASP finds in r²SCAN, since our DFT code can't add it with our PAW files that hold 4f electrons in the core."], "caution": "Some of these results are doubtful; see the notes after them.", "values": {"magnetic_order_without_4f_moments": "antiferromagnetic", "kind_of_order_is_decided_in_this_method": true, "net_moment_without_4f_moments_μB_per_formula_unit": 0.0, "site_moments_without_4f_moments_μB": {"U": [1.36, -1.36], "Se2": [0.06, -0.06]}, "with_spin_orbit": {"sizes_of_spin_moments_without_4f_moments_μB": {"U": 1.28}}, "without_it_on_the_same_k_points": {"sizes_of_spin_moments_without_4f_moments_μB": {"U": 1.36}}, "list_of_orders": [{"order": "the ground state's order (spins opposed in all of the U–U pairs at 4.13 Å, half at 6.59 Å and none at 7.00 Å)", "energy_meV_per_magnetic_atom": -13.0}, {"order": "spins opposed in all of the U–U pairs at 4.13 Å, half at 6.59 Å and all at 7.00 Å", "energy_meV_per_magnetic_atom": -8.0}, {"order": "spins opposed in none of the U–U pairs at 4.13 Å, none at 6.59 Å and all at 7.00 Å", "energy_meV_per_magnetic_atom": -3.9}, {"order": "spins opposed in none of the U–U pairs at 4.13 Å, all at 6.59 Å and all at 7.00 Å", "energy_meV_per_magnetic_atom": -3.0}, {"order": "parallel spins", "energy_meV_per_magnetic_atom": 0}]}, "structure": {"cell": {"a": 12.512, "b": 4.133, "c": 7.002, "beta": 101.07}, "sites": [["Ho", "2a", 0, 0, 0], ["U", "2d", 0, 0.5, 0.5], ["Se", "4i", 0.1228, 0, 0.3857], ["Se", "4i", 0.3776, 0, 0.1347]], "relaxed_in": "r²SCAN+rVV10", "starting_structure": "a calculated one from the Alexandria database"}, "ground_state": {"method": "r²SCAN+rVV10", "program": "our DFT code", "energy_above_hull_meV_per_atom": 62}, "notes_on_the_results": {"notes": ["By their coarse meshes of k-points, the list's energies can be several meV off.", "Spins are opposed in all of the U–U pairs at 4.13 Å. The spins form alternating (110) layers, 3.9 Å apart.", "This is the lowest state found from 11 collinear starts. The list's distances and energies, per U, are from rougher runs with fewer k-points, on the structure relaxed from parallel spins. With the two compared states relaxed and with the full k-points, this state lies 13.0 meV per U below parallel spins. The list leaves out further states, from −1.3 up.", "The ground state's band edges weren't searched for again with spin–orbit coupling, so its gap with that may be too wide."]}}